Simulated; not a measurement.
{"formula": "Tl3CeTe3", "space_group": "P2_1/m", "property": "electric field gradients and quadrupole couplings", "method": {"name": "r²SCAN+rVV10", "program": "dft", "known_error": "In our tests on 74 crystals, none a known magnet or with a U, 83 quadrupole couplings lay typically 10% from the measured ones, but small ones can be far off, and in four salts with nearly degenerate d orbitals Fe's Mössbauer splittings were mostly 1.6 to 3 times too large."}, "notes": ["The gradients are for atoms at rest. Vzz is the tensor's principal value of largest size. A site's number counts its element's sites in the structure's order.", "Spin–orbit coupling is left out, which can move the gradients at and beside Tl, Ce and Te. In our tests it moved some heavy elements' by next to nothing, and Bi's in Bi₂Se₃ by over half.", "We haven't compared a gradient at Tl1, Tl2 and Tl3 with measurement, so the known error doesn't cover it.", "The gradients are those of the magnetic state, whose order, uneven filling of the orbitals or slight distortion can give a site a gradient or an asymmetry that the structure's symmetry forbids. Where it makes a site's atoms differ, the largest is given.", "The remaining notes are on the crystal's structure and ground state.", "r²SCAN leaves the 4f electron of trivalent Ce at the Fermi level, which can make an insulator a metal. A partly filled 4f shell has several states in r²SCAN, and a calculation can end in one that is up to 0.1 eV per atom above the lowest.", "Beside the open 4f shell of trivalent Ce, Eu or Yb, the gap in r²SCAN+rVV10 usually opens at the 4f levels, and was 4 to 8 times too narrow in our tests on five oxides.", "With spin–orbit coupling a gap in r²SCAN+rVV10 is usually too narrow, so it needn't be nearer the real one than the gap without.", "r²SCAN+rVV10 can choose the wrong magnetic order, or give one to a crystal that really has none."], "caution": "Some of these results are doubtful; see the notes after them.", "structure": {"cell": {"a": 9.305, "b": 4.605, "c": 12.646, "beta": 101.59}, "sites": [["Tl", "2e", -0.0482, 0.25, 0.1029], ["Tl", "2e", 0.6638, 0.25, 0.6617], ["Tl", "2e", 0.4759, 0.25, 0.1461], ["Ce", "2e", 0.1688, 0.25, 0.6236], ["Te", "2e", 0.0671, 0.25, 0.361], ["Te", "2e", 0.2837, 0.25, 0.8774], ["Te", "2e", 0.6131, 0.25, 0.4077]], "relaxed_in": "r²SCAN+rVV10", "starting_structure": "a calculated one from the Alexandria database"}, "values": {"sites": {"Tl1": {"Vzz_1e21_V_per_m2": -4.87, "asymmetry": 0.97}, "Tl2": {"Vzz_1e21_V_per_m2": -11.5, "asymmetry": 0.1}, "Tl3": {"Vzz_1e21_V_per_m2": -4.33, "asymmetry": 0.58}, "Ce": {"Vzz_1e21_V_per_m2": null}, "Te1": {"Vzz_1e21_V_per_m2": 7.85, "asymmetry": 0.23, "Vzz_axis": "along its bonds to Ce and Tl"}, "Te2": {"Vzz_1e21_V_per_m2": -18.3, "asymmetry": 0.06, "Vzz_axis": "towards a neighbouring Ce"}, "Te3": {"Vzz_1e21_V_per_m2": 15.7, "asymmetry": 0.06, "Vzz_axis": "towards a neighbouring Tl"}}}, "ground_state": {"method": "r²SCAN+rVV10", "program": "dft", "energy_above_hull_meV_per_atom": 48, "magnetic_order": "antiferromagnetic", "kind_of_order_is_decided_in_this_method": false}, "notes_on_the_results": {"notes": ["In 10²¹ V/m², Vzz comes out as +2.91 (asymmetry 0.56) at Ce. That isn't given as a value, since the f shell may be partly filled, and this calculation can't be relied on for which of its orbitals are filled.", "By Löwdin's projections, Te1's p orbital along the axis of Vzz holds 1.47 electrons, and the two across it 1.53 each on average; Te2's p orbital along the axis of Vzz holds 1.57 electrons, and the two across it 1.42 each on average; Te3's p orbital along the axis of Vzz holds 1.40 electrons, and the two across it 1.53 each on average. These counts move charge from anions to cations, so they compare only between sites with like neighbours, and to about 0.03 electron. In our tests an imbalance of under 0.2 electron followed the gradient poorly.", "Where the asymmetry is near 1, Vzz's sign and axis say little.", "The remaining notes are on the crystal's structure and ground state.", "The crystal's relaxation moved far from the starting structure.", "The magnetic order is undecided, since the states that were compared may fill their orbitals differently.", "The ground state's band edges weren't searched for again with spin–orbit coupling, so its gap with that may be too wide."]}, "run_times": {"this_property": ["r²SCAN+rVV10 single point with electric field gradients (28 atoms, 36 k-points, spin-polarised): 26 min on 16 vCPUs (Intel Xeon).", "r²SCAN+rVV10 single point (28 atoms, 36 k-points, spin-polarised): 24 min on 16 vCPUs (Intel Xeon).", "Together these used 13 vCPU-hours."]}}